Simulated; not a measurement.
{"formula": "Sb2Se3", "space_group": "Pnma", "property": "the electronic and static permittivities, Born charges and optical vibrations at Γ", "method": {"name": "the dielectric response, starting from the crystal as relaxed in LDA", "program": "our DFT code", "run_in": "LDA", "as_run": ["Our DFT code calculated the response to a field and the vibrations at Γ by perturbation theory in LDA, for the relaxed crystal. The k-mesh may be coarse for the vibrations. It wasn't refined further, since a small error in their forces would change the static permittivity by under 4%."], "by_quantity": ["birefringence: LDA, of the electrons alone, at long wavelengths; in size", "refractive index: LDA, of the electrons alone, at long wavelengths"], "in_general": "Perturbation theory gives the electronic permittivity and, except in most magnets, the Born charges. Where it can't take the ground state's functional, another stands in. Harmonic vibrations give the ions' part. Against measurements, r²SCAN's electronic permittivity was typically 5% off (HSE06's 2%), at worst 31% high or 66% low, and the top frequency 3%. Across 120 crystals, r²SCAN's static permittivity was typically 4% off below 20, and 21% above. Our DFT code gives the electrons' response and force constants. A repeat uses VASP. Our own scripts take slopes where runs give only forces or Berry phases, impose symmetry and sum rules, find the modes, and apply Gonze and Lee's formulas.", "caveats": ["In our tests r²SCAN's ε∞ was 7% above measurement in GaAs, but 29% in Cu₂O, whose band edge has d states."]}, "notes": ["Our DFT code calculated the response to a field and the vibrations at Γ by perturbation theory in LDA, for the relaxed crystal. The k-mesh may be coarse for the vibrations. It wasn't refined further, since a small error in their forces would change the static permittivity by under 4%."], "caution": "Some of these results are doubtful; see the notes after them.", "structure": {"cell": {"a": 11.533, "b": 3.955, "c": 11.222}, "sites": [["Sb", "4c", 0.0197, 0.25, 0.1714], ["Sb", "4c", 0.3474, 0.25, 0.9617], ["Se", "4c", 0.0552, 0.25, 0.6326], ["Se", "4c", 0.2167, 0.25, 0.3024], ["Se", "4c", 0.3706, 0.25, 0.5534]], "relaxed_in": "LDA", "starting_structure": "a measured one from the Crystallography Open Database"}, "values": {"electronic_permittivity": 23.65, "static_permittivity": 87.6, "refractive_index": 4.864, "birefringence": 1.157, "lowest_optical_vibration_at_Γ_in_cm⁻¹": 20, "highest_vibration_at_Γ_without_the_longitudinal_shift_in_cm⁻¹": 214, "highest_vibration_at_Γ_with_the_longitudinal_shift_in_cm⁻¹": 214}, "notes_on_the_results": {"notes": ["Electronic permittivity ε∞, with the ions held: 16.90 along a, 26.30 along b and 27.76 along c, with a mean of 23.65. Well below the gap and above the vibrations, the mean gives a refractive index of 4.864, and the birefringence is 1.157. Light that passes straight through the layers has indices of 5.129 and 5.269, which differ by 0.140. In LDA, whose gaps are usually too narrow, the least direct gap is only 0.76 eV, so the index and the figures that follow from it may be too large. In our tests r²SCAN's ε∞ was 7% above measurement in GaAs, but 29% in Cu₂O, whose band edge has d states.", "Born charges in e, as means over directions: Sb1 +5.64 (principal values +2.79, +5.86 and +8.26), Sb2 +5.04 (principal values +2.85, +4.86 and +7.40), Se1 −3.61 (principal values −5.06, −4.20 and −1.57), Se2 −3.16 (principal values −4.04, −3.78 and −1.67), Se3 −3.90 (principal values −5.03, −4.90 and −1.79).", "Static permittivity, with the ions free and the cell held: 22.6 along a, 99.0 along b and 141 along c, with a mean of 87.6. For a field straight across the layers it is 22.6. Of the 63.9 that the ions add to the mean, 24.8 comes from the vibration at 68 cm⁻¹ (kinetic energy 55% Se and 45% Sb) and 18.1 from that at 92 cm⁻¹ (57% Se and 43% Sb). The lowest vibration that adds 0.1 or more is at 29 cm⁻¹ (67% Sb and 33% Se), and adds 0.23. The polar vibrations' mean frequency, weighted by what each adds and taken over inverse squares, is 68 cm⁻¹.", "Optical vibrations at Γ, without the longitudinal shift, run from 20 to 214 cm⁻¹, and number 57. The lowest one's kinetic energy is 56% Sb and 44% Se, and the highest one's 59% Se and 41% Sb. With the field that a long polar wave brings, the highest frequency in any direction is 214 cm⁻¹."], "on_the_method": {"caveats": ["In LDA, whose gaps are usually too narrow, the least direct gap is only 0.76 eV, so the index and the figures that follow from it may be too large."]}}, "run_times": {"this_calculation": ["Our DFT code, LDA DFPT Γ-point phonons, permittivity and Born charges with their ground state (20 atoms, 84 k-points, 1,280-point k-mesh for the field's response in a reduced basis): 11 min on 32 vCPUs (AMD EPYC)."]}}